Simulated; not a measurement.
{"formula": "MgAu6Ge", "space_group": "I4/mmm", "property": "optical response and colour of a metal", "method": {"name": "r²SCAN", "program": "dft", "known_error": "In our tests on 21 metals, its reflectance near 633 nm missed the measured one by 4 percentage points in the median, but by 19 to 28 in copper, TiN and AuAl₂, and in an earlier test by 38 in VN."}, "notes": ["The spectrum is that of independent particles, without local fields or spin–orbit coupling. The free electrons' damping isn't calculated, but taken as 0.1 eV. The transitions between bands are smeared by 0.1 eV, and their lifetimes, which would smooth peaks and dips, are left out.", "A reflectance is a flat surface's at normal incidence, and the colour is that of its mirror reflection in daylight. They and ε are means over polarisations. The film is free-standing and has that mean ε, and the sunlight is AM1.5G. The sphere is far smaller than the wavelength, and a value for a range is a mean over photon energy.", "r²SCAN puts the filled d bands of Au too high, so any transitions from them begin too low, in a true metal by some tenths of an eV.", "The lowest plasmon is taken as the first energy at which ε₁ rises through zero with an ε₂ under 2, or under 5 if that zero is sharp."], "values": {"unscreened_plasma_energy_of_free_electrons_eV": 6.3, "least_unscreened_plasma_energy_over_polarisations_eV": 5.57, "polarisation_of_plasmon_and_onset": "across c", "lowest_plasmon_eV": null, "interband_onset_eV": null, "reflectance_percent": {"450 nm": 60, "550 nm": 60, "633 nm": 68, "650 nm": 69}, "permittivity_at_633_nm": {"ε1": -12, "ε2": 16}, "interband_ε2": {"0.5 eV": 74, "0.75 eV": 55, "1 eV": 54, "1.25 eV": 33, "1.5 eV": 22, "2 eV": 15, "3 eV": 11, "5 eV": 5.3}, "plasmonic_quality_−ε1/ε2_at_633_nm": 0.75, "colour_CIELAB": {"L*": 83, "a*": 4, "b*": 2, "C*": 5}, "sunlight_absorbed_by_an_opaque_piece_percent": 29, "daylight_through_a_10_nm_film_percent": 27, "width_of_hyperbolic_range_eV": 0.0, "absorption_of_a_small_sphere_in_water_um2_per_um3": {"400 to 700 nm": 17, "700 to 1350 nm": 3.5}, "mean_interband_ε2_from_800_to_2500_nm": 46}, "structure": {"cell": {"a": 4.983, "c": 11.474}, "sites": [["Mg", "2a", 0, 0, 0], ["Au", "4e", 0, 0, 0.2464], ["Au", "8g", 0, 0.5, 0.123], ["Ge", "2b", 0, 0, 0.5]], "relaxed_in": "r²SCAN", "starting_structure": "a calculated one from the Alexandria database"}, "ground_state": {"method": "r²SCAN", "program": "dft", "energy_above_hull_meV_per_atom": 92, "magnetic_order": "none"}, "notes_on_the_results": {"notes": ["The free electrons' plasma energy is 6.30 eV (6.6 across c and 5.6 along c). The plasmon is given for light polarised across c, where the crystal conducts best. That polarisation's ε₁ first rises through zero at 9.19 eV, but with an ε₂ of 2.6 that is too damped to count as a plasmon. With such a loss a zero counts only if its width is under a fifth of its energy, and this one's width is more than that energy. That polarisation has no plasmon up to 22 eV.", "Up to 8 eV, the mean ε₂ of the transitions between bands has a local peak of 76 at 0.5 eV. For light polarised across c, the ε₂ of the transitions between bands is already over 1 at 0.3 eV, the lowest energy that is looked at, so no onset is given.", "At 633 nm, depending on the polarisation, it reflects 70% across c and 63% along c, a contrast of 7 points.", "The absorption of a small sphere of it in water has no strong, clear peak between 0.5 and 5 eV, but rises to 92 μm² per μm³ by 5 eV. The sphere's plasmon needs ε₁ near −3.5 and a small ε₂.", "The remaining notes are on the crystal's structure and ground state.", "The crystal's relaxation began in space group Fmmm with 8 atoms in the primitive cell, and ended within 0.03 Å of the higher symmetry of space group I4/mmm."]}, "run_times": {"this_property": ["r²SCAN single point with independent-particle optics (8 atoms, 400 k-points, 43 empty bands, k·p interpolation between the k-points): 51 min on 4 vCPUs (AMD EPYC)."]}}